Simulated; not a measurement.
{"formula": "Pd6Te", "space_group": "R-3m", "property": "electron–phonon coupling and superconductivity", "method": {"name": "An attempt at harmonic phonons and their coupling to the electrons by linear response in r²SCAN, without spin–orbit coupling", "program": "dft", "known_error": "In our tests, several metals that have been made had an imaginary phonon in PBEsol, and of the 48 that didn't, three had one in r²SCAN."}, "structure": {"cell": {"a": 4.487, "c": 19.151}, "sites": [["Pd", "6c", 0, 0, 0.1403], ["Pd", "6c", 0, 0, 0.2876], ["Pd", "6c", 0, 0, 0.4327], ["Te", "3a", 0, 0, 0]], "relaxed_in": "r²SCAN", "starting_structure": "a calculated one from the Alexandria database"}, "values": {"electron_phonon_coupling_lambda": null, "superconducting_temperature_K": null}, "ground_state": {"method": "r²SCAN", "program": "dft", "energy_above_hull_meV_per_atom": 43, "magnetic_order": "none"}, "notes_on_the_results": {"notes": ["No value is given. In r²SCAN it has an imaginary harmonic phonon, of 1.1i meV at q = (0.25, 0.25, 0) in the reciprocal axes of the cell that is given, which is small enough to be an error of the meshes or the functional. In that phonon, Pd has 82% of the atoms' mean square displacement and Te 18%. That displacement is 70% along c and 30% in the plane of a and b. Of the mean square motion between Pd and its nearest neighbours (Pd and Te), nearly all is across the bonds. There were 2 runs, in which the phonons' mesh, the k-points and the Fermi surface's mesh stood for supercells of the following widths. At 12, 37 and 97 Å, a calculated phonon was imaginary, at 1.2i meV. At 12, 49 and 97 Å, a calculated phonon was imaginary, at 1.1i meV."]}, "run_times": {"this_property": ["r²SCAN single point, 2 runs (7 atoms): 6 s (108 k-points) and 19 s (864 k-points) on 4 vCPUs.", "r²SCAN relaxation (7 atoms, 338 k-points, 4 steps): 6 s on 4 vCPUs (AMD EPYC).", "r²SCAN DFPT electron–phonon coupling with its ground state, Boltzmann resistivity and Eliashberg equations, completed despite an imaginary phonon, 2 runs (7 atoms, 16-point q-mesh, 8,192-point fine k- and q-mesh): 8.0 min (432 k-points) and 9.0 min (1,024 k-points) on 60 vCPUs (Intel Xeon).", "Together these used 17 vCPU-hours."]}}